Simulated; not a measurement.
{"formula": "Mg5Au3", "space_group": "P6_3/mcm", "property": "optical response and colour of a metal", "method": {"name": "r²SCAN", "program": "dft", "known_error": "In our tests on 21 metals, its reflectance near 633 nm missed the measured one by 4 percentage points in the median, but by 19 to 28 in copper, TiN and AuAl₂, and in an earlier test by 38 in VN."}, "notes": ["The spectrum is that of independent particles, without local fields or spin–orbit coupling. The free electrons' damping isn't calculated, but taken as 0.1 eV. The transitions between bands are smeared by 0.1 eV, and their lifetimes, which would smooth peaks and dips, are left out.", "A reflectance is a flat surface's at normal incidence, and the colour is that of its mirror reflection in daylight. They and ε are means over polarisations. The film is free-standing and has that mean ε, and the sunlight is AM1.5G. The sphere is far smaller than the wavelength, and a value for a range is a mean over photon energy.", "r²SCAN puts the filled d bands of Au too high, so any transitions from them begin too low, in a true metal by some tenths of an eV.", "The lowest plasmon is taken as the first energy at which ε₁ rises through zero with an ε₂ under 2, or under 5 if that zero is sharp. The strongest peak of energy loss can lie far higher. Over 8 eV ε₁ often grazes zero, so the plasmon can be many eV wide, and another zero could have counted. Its energy hasn't been tested against measurement."], "structure": {"cell": {"a": 7.958, "c": 5.599}, "sites": [["Mg", "4d", "1/3", "2/3", 0], ["Mg", "6g", 0.2581, 0, 0.25], ["Au", "6g", 0.6137, 0, 0.25]], "relaxed_in": "r²SCAN", "starting_structure": "a calculated one from the Alexandria database"}, "values": {"unscreened_plasma_energy_of_free_electrons_eV": 5.39, "least_unscreened_plasma_energy_over_polarisations_eV": 5.02, "polarisation_of_plasmon_and_onset": "along c", "lowest_plasmon_eV": 9.07, "interband_onset_eV": null, "reflectance_percent": {"450 nm": 76, "550 nm": 82, "633 nm": 83, "650 nm": 83}, "permittivity_at_633_nm": {"ε1": -23, "ε2": 13}, "interband_ε2": {"0.5 eV": 148, "0.75 eV": 83, "1 eV": 71, "1.25 eV": 38, "1.5 eV": 22, "2 eV": 12, "3 eV": 5.3, "5 eV": 2.9}, "plasmonic_quality_−ε1/ε2_at_633_nm": 1.7, "colour_CIELAB": {"L*": 92, "a*": -1, "b*": 4, "C*": 4}, "sunlight_absorbed_by_an_opaque_piece_percent": 18, "daylight_through_a_10_nm_film_percent": 27, "width_of_hyperbolic_range_eV": 0.0, "absorption_of_a_small_sphere_in_water_um2_per_um3": {"400 to 700 nm": 13, "700 to 1350 nm": 1.9}, "mean_interband_ε2_from_800_to_2500_nm": 65}, "ground_state": {"method": "r²SCAN", "program": "dft", "energy_above_hull_meV_per_atom": 0, "magnetic_order": "none"}, "notes_on_the_results": {"notes": ["The free electrons' plasma energy is 5.39 eV (5.0 across c and 6.1 along c). The plasmon is given for light polarised along c, where the crystal conducts best. With the transitions between bands, the lowest plasmon lies at 9.07 eV, where that polarisation's ε₁ rises through zero and ε₂, with the free electrons' part, is 1.2.", "Up to 8 eV, the mean ε₂ of the transitions between bands has a local peak of 3.0 at 5.2 eV. For light polarised along c, the ε₂ of the transitions between bands is already over 1 at 0.3 eV, the lowest energy that is looked at, so no onset is given. A clear window, in which it stays under 1 just above the plasmon, is looked for only where the plasmon lies under 5 eV.", "At 633 nm, depending on the polarisation, it reflects 82% across c and 85% along c, a contrast of 3 points.", "Between 0.5 and 5 eV, a small sphere of it in water absorbs with its most prominent peak at 4.36 eV, where its cross-section for each volume is 182 μm² per μm³ and ε is −3.2 + 2.3i for the polarisation that absorbs most. The sphere's plasmon needs ε₁ near −3.5 and a small ε₂."]}, "run_times": {"this_property": ["r²SCAN single point with independent-particle optics (16 atoms, 288 k-points, 198 bands, k·p interpolation between the k-points): 3.9 min on 4 vCPUs (Intel Xeon)."]}}